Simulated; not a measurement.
{"formula": "Mg4TeSe3", "space_group": "R3m", "property": "point defect", "of": {"defect": "Li on Mg's site", "site": ["Mg", "3a", 0, 0, 0.7467]}, "method": {"name": "r²SCAN+rVV10 supercell at one k-point, searched from several starting structures in PBEsol, corrected for its size, and set against HSE06's band edges", "program": "VASP 6.6.1, with our DFT code for the band edges and the permittivity, and pydefect 0.10.1 for the correction", "known_error": "Twenty-four acceptors' levels were 0.26 eV from measured ones on average, and mostly too deep; formation energies were 0.5 eV off for Schottky and Frenkel pairs, nearly all in halides, and a like calculation of neutral oxygen vacancies was 0.8 eV off."}, "notes": ["The remaining notes are on the crystal's structure and ground state.", "The gap in r²SCAN+rVV10 is typically 20 to 30% too narrow, by our tests.", "With spin–orbit coupling a gap in r²SCAN+rVV10 is usually too narrow, so it needn't be nearer the real one than the gap without."], "caution": "Some of these results are doubtful; see the notes after them.", "values": {"host_band_gap_eV": 2.46, "stable_charges": [0, -1], "further_charges_may_be_stable": true, "transition_levels": [{"charges": "0/-1", "above_valence_band_eV": null, "below_conduction_band_eV": null}], "formation_energy_with_fermi_level_at_valence_band_top_eV": {"0": null, "-1": 1.47}, "formation_energy_with_fermi_level_in_mid_gap_eV": 0.24, "growth_for_these_energies": {"favours_the_defect": "most", "chemical_potentials_from_elements_at_0_K_eV": {"Li": -1.72, "Mg": -1.97}, "in_equilibrium_with": ["the phases into which the crystal would decompose, in its place", "solid MgTe from the Materials Project", "solid Li₂Te from the Materials Project", "solid MgTe₂ from the Materials Project"]}}, "structure": {"cell": {"a": 4.278, "c": 42.023}, "sites": [["Mg", "3a", 0, 0, 0], ["Mg", "3a", 0, 0, 0.2403], ["Mg", "3a", 0, 0, 0.4936], ["Mg", "3a", 0, 0, 0.7467], ["Te", "3a", 0, 0, 0.3065], ["Se", "3a", 0, 0, 0.0611], ["Se", "3a", 0, 0, 0.5547], ["Se", "3a", 0, 0, 0.8078]], "relaxed_in": "r²SCAN+rVV10", "starting_structure": "a calculated one, made by putting other elements into a structure from the Materials Project or the Crystallography Open Database and relaxing it with the learned potential PET-OMat"}, "ground_state": {"method": "r²SCAN+rVV10", "program": "our DFT code", "energy_above_hull_meV_per_atom": 37, "magnetic_order": "none"}, "notes_on_the_results": {"notes": ["Charges from +1 to −1 were calculated, in a supercell of 56 atoms whose images lie 11.3 Å apart. There, at one mean-value k-point, away from Γ, VASP relaxed twelve defect structures with PBEsol, and then, with r²SCAN+rVV10, the best at each charge that the defect held. A relaxation stops, often at its first step in the second functional, once it is predicted to gain under 4 meV more in the first or 8 meV in the second, and that gain is counted. One that runs out of steps may have up to 50 meV left. The size correction (after Kumagai and Oba) uses a static permittivity of 6.9. Of three sites it is on the one that is lowest at a charge of −1, by 0.04 and 0.04 eV in PBEsol. Its other charges were started only there, and on another site its levels may differ. Of the four sites that Mg has, only three were calculated.", "Aligned by the mean electrostatic potential, HSE06's valence-band top lies 0.28 eV below r²SCAN+rVV10's, and its conduction-band bottom 0.03 eV above r²SCAN+rVV10's, whose gap is 2.15 eV with the supercell's settings. These values leave out spin–orbit coupling, which narrows the ground state's gap by 0.27 eV. Unless it is said below, a deep level stays put while those edges move, so its depth changes by that edge's shift.", "The level (0/−1) isn't settled: at a charge of 0, no state was found that holds its hole, but with a calculated band mass of 0.95 free-electron masses that would be bound too tightly for a hydrogen-like model. It isn't known whether the defect can turn positive.", "At a charge of −1, it has 4 Se at 2.54 to 2.60 Å, where Mg had 4 Se at 2.57 to 2.60 Å.", "These energies put the crystal 37 meV per atom above its competing phases of other formulas, so it is taken as level with them, which narrows the chemical potentials' range or fixes them.", "These further numbers aren't settled. With a calculated band mass of 0.95 free-electron masses, a hydrogen-like model would bind the hole at a charge of 0 by roughly 0.27 eV, though it doesn't hold for so tight an orbit.", "These numbers aren't settled, and are only for information. With the Fermi level at the valence-band top, the formation energy came out at 1.22 eV or less at a charge of 0. A bound isn't a run's energy, but that of the next charge with a weakly bound carrier added.", "With the Fermi level at the valence-band top, the formation energy is 2.53 eV at a charge of +1. By these runs that charge is never stable, and in a larger cell the defect may not keep it.", "With the Fermi level less than 0.99 eV below the conduction-band bottom its energy is below zero, so it would form until it had pushed the Fermi level back.", "Only the nearest neighbours are listed, so longer bonds may be left out. HSE06 often makes so wide a gap too narrow, by a few tenths of an eV or, in the widest, by over 2 eV, so levels may lie further from one edge or both than is given, and one just inside the true gap may be missed. The edges' error also passes into the formation energies of charged states, and of those with a shallow or localised carrier."]}, "run_times": {"this_property": ["Our DFT code, r²SCAN single point, 2 runs (8 atoms): 5 s (49 k-points) and 6 s (196 k-points) on 4 vCPUs (AMD EPYC 9R45).", "Our DFT code, r²SCAN single point with band energies, 3 runs (8 atoms): from 6 s (49 k-points, bands at 8 k-points) to 15 s (49 k-points, bands at 41 k-points) on 4 vCPUs, summing to 30 s.", "Our DFT code, HSE06 single point with band energies (8 atoms, 49 k-points, bands at 1 k-point): 48 s on 16 vCPUs (Intel Xeon).", "Our DFT code, r²SCAN DFPT Γ-point phonons, permittivity and Born charges with their ground state (8 atoms, 100 k-points, further k-points of its own for the field's response): 5 s on one H100 GPU.", "pydefect, finite-size charge corrections, 14 runs: 2 to 3 s each on 4 vCPUs, summing to 31 s.", "Its runs, timed or not, include those on the perfect crystal, and any on an element, but not those behind its hull of competing phases."]}}